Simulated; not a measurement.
{"formula": "VPd15Bi4", "space_group": "P4/mmm", "property": "relaxed structure and formation energy", "method": {"name": "r²SCAN", "program": "dft", "known_error": "On magnetic metals in our tests, it missed measured formation enthalpies by 0.08 eV per atom and volumes by 2% on average. Its competing phases and elements may have used any of our builds. Put on one zero, their energies agreed within 0.13 meV per atom in nine of ten, but about one magnetic run in fifty ended in another state."}, "notes": ["A learned potential took the relaxation's first steps, and DFT finished it. No distortion of lower symmetry was looked for, except any that an order of spins or orbitals brings, so the crystal may be unstable against one.", "The values with spin–orbit coupling rest on a further run, with no atom moved and the spins started along c. All the others leave it out. In our tests on four compounds of Pb, formation energies lay 0.12 eV per atom below measured enthalpies on average without the coupling, and 0.03 below with it.", "The hull is built from a list of measured and predicted phases of these elements, in the same method. Most of those were relaxed by a learned potential and then loosely by DFT, which in a few left the potential's cell as it was.", "In our tests the cohesive energies of 22 transition metals missed by 0.4 eV per atom on average, and a compound carries its elements' errors in proportion.", "Without spin–orbit coupling, which lowers free atoms of Tl, Pb, Bi and Po, the cohesive energy is too high.", "The states at the Fermi level are averaged over about 0.1 eV.", "A label such as Pd1 counts that element's sites, in the structure's order.", "The formation energy is relative to bcc V, fcc Pd (ferromagnetic in r²SCAN, unlike the real metal; the moments lower that metal by about 10 meV per Pd atom) and rhombohedral Bi.", "Our list of phases has no other structure of this formula, so none was compared.", "r²SCAN can give a metal moments that are too large, or that the real one lacks, and can choose the wrong order."], "values": {"formation_energy_eV_per_atom": -0.224, "energy_above_hull_meV_per_atom": 24, "cohesive_energy_eV_per_atom": 3.99, "band_gap_eV": 0.0, "states_at_fermi_level_per_eV_per_atom": 0.58, "unenhanced_sommerfeld_coefficient_mJ_per_K2_per_mol_of_atoms": 1.37, "density_g_per_cm3": 12.32, "volume_Å3_per_atom": 16.73, "magnetic_order": "ferromagnetic", "kind_of_order_is_decided_in_this_method": true, "net_moment_μB_per_formula_unit": 2.47, "formation_energy_with_spin_orbit_eV_per_atom": -0.18, "band_gap_with_spin_orbit_eV": 0.0, "states_at_fermi_level_with_spin_orbit_per_eV_per_atom": 0.7, "dimensions_of_bonding": 3, "is_polar": false, "nearest_neighbours_Å": {"Pd–Pd": 2.74, "V–Pd": 2.74, "Pd–Bi": 2.87}, "neighbours": {"V": "12 Pd (8 at 2.74 and 4 at 2.87 Å) [cuboctahedron]", "Pd1": "8 Pd at 2.74 Å and 4 V at 2.87 Å [cuboctahedron]", "Pd2 and Pd6": "8 Pd at 2.87 to 2.91 Å and 4 Bi at 2.88 to 2.94 Å [cuboctahedron]", "Pd3 and Pd4": "8 Pd at 2.87 to 2.95 Å and 4 Bi at 2.87 to 2.88 Å [cuboctahedron]", "Pd5": "2 V at 2.74 Å, 8 Pd (2 at 2.74, 4 at 2.87 and 2 at 2.95 Å) and 2 Bi at 2.88 Å [cuboctahedron]", "Bi1 and Bi2": "12 Pd at 2.87 to 2.94 Å [cuboctahedron]"}, "shortest_distances_of_other_pairs_Å": {"V–Bi": 3.87}, "lowest_mixture_of_other_formulas": [{"formula": "Pd3Bi", "space_group": "Pmma", "share_of_atoms": 0.8, "formation_energy_eV_per_atom": -0.239, "structure_is_from": "the Materials Project"}, {"formula": "VPd3", "space_group": "I4/mmm", "share_of_atoms": 0.2, "formation_energy_eV_per_atom": -0.278, "structure_is_from": "the Materials Project"}], "energy_above_that_mixture_meV_per_atom": 24}, "structure": {"cell": {"a": 4.064, "c": 20.264}, "sites": [["V", "1a", 0, 0, 0], ["Pd", "1c", 0.5, 0.5, 0], ["Pd", "2e", 0, 0.5, 0.5], ["Pd", "2h", 0.5, 0.5, 0.1957], ["Pd", "2h", 0.5, 0.5, 0.3986], ["Pd", "4i", 0, 0.5, 0.0904], ["Pd", "4i", 0, 0.5, 0.296], ["Bi", "2g", 0, 0, 0.1909], ["Bi", "2g", 0, 0, 0.3969]], "relaxed_in": "r²SCAN", "before_relaxation": {"source": "a calculated one from the Alexandria database", "space_group": "P4/mmm", "cell": {"a": 4.087, "c": 20.527}, "sites": [["V", "1a", 0, 0, 0], ["Pd", "1c", 0.5, 0.5, 0], ["Pd", "2e", 0, 0.5, 0.5], ["Pd", "2h", 0.5, 0.5, 0.1939], ["Pd", "2h", 0.5, 0.5, 0.3982], ["Pd", "4i", 0, 0.5, 0.0887], ["Pd", "4i", 0, 0.5, 0.2956], ["Bi", "2g", 0, 0, 0.1917], ["Bi", "2g", 0, 0, 0.3971]]}}, "run_times": {"relaxation_and_ground_state": ["The learned potential PET-OMat, first guess at the structure, which DFT may not use (20 atoms): 11 s on 4 vCPUs (AMD EPYC).", "r²SCAN single point, 2 runs (20 atoms): 44 s (128 k-points, light settings) and 56 s (32 k-points, spin-polarised) on 4 vCPUs (Intel Xeon).", "r²SCAN single point, 12 runs (spin-polarised): from 12 s (20 atoms, 128 k-points, light settings) to 3.9 min (40 atoms, 324 k-points) on 16 vCPUs (Intel Xeon), summing to 15 min.", "r²SCAN relaxation, 2 runs (spin-polarised): 35 s (20 atoms, 128 k-points, 5 steps) and 5.8 min (40 atoms, 324 k-points, 4 steps) on 16 vCPUs (Intel Xeon).", "r²SCAN single point (40 atoms, 196 k-points, spin-polarised): 30 min on 32 vCPUs (Intel Xeon).", "r²SCAN single point with band energies (20 atoms, 648 k-points, bands at 96 k-points, spin-polarised): 2.4 min on 16 vCPUs (Intel Xeon).", "r²SCAN single point with density of states (20 atoms, 50 k-points, 400-point k-mesh for the density of states, spin-polarised): 54 s on 16 vCPUs (Intel Xeon).", "r²SCAN+SOC single point with density of states (20 atoms, 50 k-points, 400-point k-mesh for the density of states): 2.2 min on 16 vCPUs (Intel Xeon).", "Together these used 24 vCPU-hours."]}}